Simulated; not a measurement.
{"formula": "BaAlSiH", "space_group": "P3m1", "property": "large polarons", "method": {"name": "r²SCAN, by Fröhlich's model and Feynman's solution of it, from the band masses, the Born charges and the vibrations at Γ", "program": "dft", "known_error": "In our tests on six simple semiconductors and halides, the electrons' coupling lay within 20% of the value that follows from measurements in five (listed by Devreese, arXiv:cond-mat/0004497) and was half of it in CuCl (whose measured phonon we took from memory), and holes, edges of d or f bands and compounds of Pb, Bi or Po weren't tested."}, "notes": ["Masses are in electron masses, at the polar phonons' energy from each band edge, and α is the Fröhlich coupling. The model leaves out short-range forces, which can trap a carrier whatever its α.", "Here k is in the reciprocal vectors of the cell that is given."], "caution": "Some of these results are doubtful; see the notes after them.", "values": {"electron_frohlich_coupling": 0.429, "electron_polaron_binding_meV": 19, "electron_polaron_mass_m_e": 0.46, "hole_frohlich_coupling": 0.505, "hole_polaron_binding_meV": 23, "hole_polaron_mass_m_e": 0.89, "mean_longitudinal_polar_phonon_meV": 46}, "structure": {"cell": {"a": 4.318, "c": 5.257}, "sites": [["Ba", "1a", 0, 0, 0], ["Al", "1b", "1/3", "2/3", 0.4622], ["Si", "1c", "2/3", "1/3", 0.5419], ["H", "1b", "1/3", "2/3", 0.1338]], "relaxed_in": "r²SCAN", "starting_structure": "a calculated one from the Materials Project"}, "ground_state": {"method": "r²SCAN", "program": "dft", "energy_above_hull_meV_per_atom": 0, "magnetic_order": "none"}, "notes_on_the_results": {"notes": ["ε∞ is 12.03 and ε₀ is 17.6, and 1/ε∞ − 1/ε₀, as a mean over directions, is 0.0266. The longitudinal polar modes that screen most lie between 20 and 114 meV. One mean stands for them only roughly.", "Electrons, at a point near k = (0.47, 0, 0.06): the conductivity mass is 0.42, and α uses ⟨√m⟩² = 0.64. Summed over the polar modes, α is 0.43, and with a mean phonon of 44 meV the length √(ħ/2mω) is 11.6 Å. The polaron is bound by 18.9 meV, and its mass is 0.46. With the band's anisotropy, the coupling adds to the polaron's mass, to first order, as α = 0.54 would in a round band. By direction and band, the masses run from about 0.26 to 4.7 or more, so one mass stands for them only roughly.", "Holes, at a point near k = (0.02, 0.02, 0.5): the conductivity mass is 0.82, and α uses ⟨√m⟩² = 1.0. Summed over the polar modes, α is 0.50, and with a mean phonon of 45 meV the length √(ħ/2mω) is 9.1 Å. The polaron is bound by 23.1 meV, and its mass is 0.89.", "Each band within 0.12 eV of an edge is calculated out to 0.4 Å⁻¹ from it, and interpolated smoothly between the calculated directions. The conductivity mass is from the carriers' mean squared speed in those bands, by Boltzmann's weights. Their kT is set to two fifths of the phonons' energy, so that a parabolic band's current would be carried at that energy.", "For the coupling and the range of masses, a band is taken as a parabola in each direction, which understates α and the polaron's mass where it flattens further out. Where it doesn't reach the phonons' energy, the parabola is fitted where it comes nearest to that, and is rough. In the coupling, a split-off band counts by its Boltzmann factor at 300 K, or is left out if it's over 0.04 eV away and flat in some direction. A polaron's mass is the conductivity mass times the factor that Feynman's whole solution gives for the ellipsoid that best fits its band.", "With so narrow a calculated gap, ε∞ and a light band's mass can be far off, and the polarons' values with them.", "The remaining notes are on the crystal's structure and ground state.", "At its size, the gap in r²SCAN is typically 20 to 40% too narrow, by our tests, and can be under half the real one."]}, "run_times": {"this_property": ["r²SCAN DFPT Γ-point phonons, permittivity and Born charges with their ground state (4 atoms, 288 k-points, 972-point k-mesh for the density and further k-points of its own for the field's response): 15 s on 16 vCPUs (AMD EPYC).", "r²SCAN single point with band energies, 3 runs (4 atoms, 135 k-points): from 5 s (bands at 1 k-point) to 11 s (bands at 393 k-points) on 4 vCPUs (AMD EPYC), summing to 25 s.", "r²SCAN single point with band energies (4 atoms, 135 k-points, bands at 197 k-points): 13 s on 4 vCPUs (Intel Xeon).", "Together these used 6.5 vCPU-minutes."]}}